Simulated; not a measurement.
{"material": "amorphous SiO₂/largely crystalline HfO₂ with an oxide layer of 75% Tc and 25% Ge", "family": "dipole layers between amorphous silica and largely crystalline hafnia", "design": {"dopant": "Ge", "codopant": "Tc", "share": 75}, "added_cations_1e14_per_cm2": {"Ge": 1.81, "Tc": 5.44}, "method": "Learned potentials made this structure. NEP89 quenched the two films, and PET-MAD relaxed them, and then, with every mass set to 25 u, melted the middle of the stack at 5000 K, held it at 3200 K for 4.5 ps, cooled it to 1400 K in 9 ps and then to 100 K, and relaxed it. r²SCAN at 500 eV (PAW, Γ point, dipole correction) then relaxed it for up to 12 steps, towards 0.12 eV/Å. Atoms tagged 0 stayed where the potentials put them, and those tagged 2 moved as one body. The undoped stacks' and crystalline oxides' values were calculated beforehand in the DFT code, with the same PAW files. A threshold shift is the vacuum step of a blank, which is the same stack with a layer of HfO₂, less this stack's. In trials with Tc alone, no chain of bonds joined the silica to the hafnia in 8 of 11 cells. The shift of such a cell is that of two separate faces with the oxide between them, and not of a bonded gate stack.", "check_against_measurements": "This method missed its check: for six elements, differences between mean shifts were 0.32 V off, where 0.25 was allowed and predicting no change gives 0.44. That supports a large change's direction, and not its size. The other quantities are unchecked. No measured shift was compared for Ge. No measured shift was compared for Tc.", "limits": "There is no silicon channel, gate metal or fixed charge, and the layer was put at the interface by hand. The potentials have no explicit long-range electrostatics. PET-MAD's energies favour large dipoles more than r²SCAN's do, so it probably exaggerates differences between layers. The slab's free faces can set its gap. The melt's height is fixed by an assumed volume for each oxide, which the added thickness mostly repeats.", "note": "This is one small glass. Its step scatters from glass to glass by 0.6 to 1.2 V, depending on the layer, so only the mean of many is a prediction. A state's shares are as the DFT code divides it among the atoms, and another division would give other shares.", "zero_of_the_shifts": "The blank only adds HfO₂ to HfO₂, which should shift nothing, yet its vacuum step lies 0.26 ± 0.05 V from that of the stack with no layer, for an unknown cause. So the zero of these shifts is unsure by about that much, and those from the blank were mostly more negative than the measured ones.", "r2SCAN": {"vacuum_step_hafnia_less_silica_eV": -0.689, "slab_gap_eV": 1.513, "highest_filled_state_shares": {"O": 0.95, "Si": 0.0, "Hf": 0.05, "Ge": 0.0, "Tc": 0.0}, "lowest_empty_state_shares": {"O": 0.5, "Si": 0.01, "Hf": 0.01, "Ge": 0.0, "Tc": 0.49}, "threshold_shift_V": -1.087, "largest_force_left_eV_per_angstrom": 0.986, "dopants": {"Ge": {"effective_coordination_number": 3.97, "oxygen_bond_angstrom": 1.742, "share_of_its_oxygens_on_Si": 0.43, "share_of_its_oxygens_on_Hf": 0.29}, "Tc": {"effective_coordination_number": 4.0, "oxygen_bond_angstrom": 1.73, "share_of_its_oxygens_on_Si": 0.12, "share_of_its_oxygens_on_Hf": 0.42}}, "Si_O_Si_bridges": 45, "oxygens_on_one_Si": 6, "O_O_bonds": 0}, "structure_from_the_learned_potentials": {"cell_angstrom": [10.5, 10.5, 32.0], "elements": "O O Si O Si Si Si O O O O Si O O O O O O O Si O Si O Si O Si Si O O Si O Si O O O O O Si O O Si O Si Si O O Si O O O O Si Si O O O Si O Si O O O O O O O O Si O Si Si O O O O O Hf O O Hf Hf Hf O O Hf O O O O O Hf O O Hf Hf Hf Hf O O O O O Hf O Hf O O O Hf O O O O O O O Hf Hf Hf Hf Hf O Hf Hf O O O O O O Hf O O Hf O O O Hf O O Hf O O O Ge Tc Tc O O Ge O O O O Tc O Tc O O O O O O O Tc O O O O O O O O O O Tc O", "tags": "101011100100100101101010100100100100001110111010000001001110011101100010112121111111211222211212121111211221211222221111112121111111211112211111111111111111111111111111111111111", "positions_angstrom": [[3.356, 1.173, 9.993], [4.858, 1.587, 7.67], [5.059, 6.983, 9.543], [4.294, 5.002, 6.748], [0.842, 3.853, 11.119], [2.531, 0.198, 11.009], [0.851, 8.277, 11.07], [9.667, 4.363, 6.153], [8.791, 8.791, 8.296], [0.908, 2.298, 10.545], [9.619, 6.216, 7.816], [8.195, 3.984, 6.774], [4.389, 6.151, 10.762], [8.882, 0.385, 5.202], [7.023, 5.058, 6.418], [10.122, 4.439, 10.247], [2.601, 3.229, 5.937], [9.496, 6.22, 12.657], [8.112, 2.558, 10.712], [2.325, 1.642, 6.038], [3.691, 9.779, 11.639], [7.65, 1.052, 6.047], [3.408, 6.002, 13.235], [9.894, 7.629, 8.553], [5.803, 9.1, 12.791], [5.708, 5.776, 7.005], [1.197, 8.036, 6.277], [6.999, 5.393, 13.055], [0.794, 8.129, 7.874], [0.125, 5.529, 6.722], [5.837, 8.297, 10.149], [8.999, 10.402, 8.302], [2.305, 1.253, 7.641], [2.125, 7.33, 11.304], [0.942, 1.291, 5.295], [7.701, 0.554, 7.599], [5.988, 5.991, 8.593], [3.509, 1.893, 8.548], [7.323, 10.382, 11.208], [7.701, 7.697, 11.76], [3.028, 6.052, 11.652], [0.524, 9.231, 5.424], [6.667, 8.89, 11.429], [4.323, 9.645, 13.094], [0.465, 3.293, 12.654], [8.339, 3.732, 8.37], [0.52, 1.752, 12.078], [3.242, 3.494, 8.557], [4.696, 9.592, 7.114], [5.389, 7.23, 6.344], [7.774, 2.646, 5.995], [4.857, 0.524, 6.412], [4.173, 8.086, 7.021], [7.807, 5.225, 10.636], [3.883, 7.493, 8.515], [3.593, 0.827, 5.429], [8.581, 3.956, 9.964], [3.498, 8.706, 14.099], [8.009, 6.102, 11.987], [1.544, 5.079, 7.382], [6.196, 0.616, 5.514], [9.592, 0.996, 12.231], [5.406, 10.435, 16.179], [10.238, 7.559, 10.125], [0.556, 6.672, 5.656], [9.317, 0.46, 9.744], [1.831, 0.851, 12.362], [10.387, 0.167, 5.782], [2.803, 8.039, 6.161], [2.924, 4.26, 7.152], [8.501, 0.995, 11.014], [10.269, 0.291, 7.392], [4.956, 2.721, 23.491], [8.426, 1.044, 24.019], [6.036, 4.451, 24.975], [1.68, 3.287, 17.931], [1.761, 6.197, 25.952], [4.966, 6.173, 23.521], [0.386, 0.795, 22.811], [1.516, 6.525, 21.898], [5.94, 2.495, 20.67], [0.312, 9.065, 19.277], [7.791, 9.668, 22.46], [8.454, 7.837, 24.008], [9.446, 0.948, 25.729], [9.952, 2.823, 21.801], [2.05, 9.779, 20.245], [6.034, 0.95, 24.982], [8.232, 2.698, 26.076], [3.091, 7.949, 25.913], [6.924, 6.203, 24.356], [3.173, 0.82, 18.074], [6.118, 2.814, 18.689], [1.761, 9.694, 25.955], [3.981, 7.935, 24.031], [6.925, 2.699, 24.357], [1.489, 2.462, 22.219], [8.23, 6.193, 26.072], [7.496, 6.329, 22.267], [0.97, 5.726, 17.767], [1.476, 8.393, 17.882], [10.06, 5.896, 22.234], [9.448, 4.449, 25.717], [0.128, 7.483, 20.393], [2.804, 4.19, 19.942], [3.087, 0.946, 25.903], [0.01, 2.69, 25.013], [2.943, 8.033, 22.211], [6.925, 9.7, 24.36], [8.391, 4.371, 23.928], [2.492, 6.152, 24.031], [8.23, 9.694, 26.082], [0.009, 6.196, 25.016], [0.008, 9.694, 25.025], [6.034, 7.95, 24.983], [0.721, 4.444, 26.789], [4.007, 4.468, 24.119], [4.027, 0.924, 24.06], [3.897, 10.05, 19.488], [8.807, 4.444, 21.888], [5.504, 4.207, 17.5], [7.094, 4.508, 20.688], [9.446, 7.949, 25.725], [9.111, 7.951, 22.011], [3.089, 4.45, 25.901], [4.119, 8.266, 18.757], [2.908, 0.928, 22.341], [2.545, 9.687, 24.139], [0.302, 0.805, 18.582], [2.383, 6.187, 20.022], [2.808, 6.931, 18.035], [4.993, 9.693, 23.517], [0.721, 0.949, 26.798], [8.964, 0.888, 22.049], [9.612, 4.757, 19.793], [5.174, 6.814, 20.887], [9.314, 4.067, 17.118], [1.76, 2.696, 25.95], [0.72, 7.943, 26.797], [2.062, 4.49, 21.936], [1.6, 9.734, 22.276], [8.881, 6.672, 17.845], [0.449, 8.165, 22.856], [2.492, 2.824, 24.066], [6.902, 5.945, 14.719], [1.596, 1.594, 17.748], [9.759, 7.662, 13.95], [3.265, 6.652, 16.104], [8.896, 9.431, 18.384], [3.904, 7.053, 14.574], [9.897, 9.817, 21.049], [7.339, 2.469, 22.238], [1.301, 1.35, 16.121], [6.525, 4.748, 15.898], [7.768, 0.251, 18.509], [6.334, 5.787, 18.653], [6.636, 6.275, 20.336], [7.978, 1.151, 20.027], [4.475, 3.761, 20.817], [5.642, 7.144, 14.762], [4.36, 0.684, 13.766], [0.137, 8.54, 12.494], [1.927, 2.424, 20.294], [8.462, 6.704, 14.969], [9.823, 5.312, 18.14], [7.764, 7.59, 20.173], [6.848, 1.646, 14.64], [3.785, 4.88, 18.194], [4.69, 2.641, 16.103], [9.058, 9.12, 14.395], [7.946, 1.224, 17.159], [2.169, 4.749, 11.186], [1.411, 9.674, 10.41], [0.589, 7.34, 14.9], [6.201, 10.093, 18.539], [5.321, 1.28, 15.192], [5.061, 0.728, 20.57]]}, "structure_after_r2SCAN": {"cell_angstrom": [10.5, 10.5, 32.0], "elements": "O O Si O Si Si Si O O O O Si O O O O O O O Si O Si O Si O Si Si O O Si O Si O O O O O Si O O Si O Si Si O O Si O O O O Si Si O O O Si O Si O O O O O O O O Si O Si Si O O O O O Hf O O Hf Hf Hf O O Hf O O O O O Hf O O Hf Hf Hf Hf O O O O O Hf O Hf O O O Hf O O O O O O O Hf Hf Hf Hf Hf O Hf Hf O O O O O O Hf O O Hf O O O Hf O O Hf O O O Ge Tc Tc O O Ge O O O O Tc O Tc O O O O O O O Tc O O O O O O O O O O Tc O", "tags": "101011100100100101101010100100100100001110111010000001001110011101100010112121111111211222211212121111211221211222221111112121111111211112211111111111111111111111111111111111111", "positions_angstrom": [[3.384, 1.135, 9.983], [4.858, 1.587, 7.67], [5.071, 6.988, 9.529], [4.294, 5.002, 6.748], [0.884, 3.81, 11.074], [2.573, 0.15, 11.007], [0.874, 8.234, 11.077], [9.667, 4.363, 6.153], [8.791, 8.791, 8.296], [0.934, 2.254, 10.509], [9.619, 6.216, 7.816], [8.195, 3.984, 6.774], [4.413, 6.152, 10.74], [8.882, 0.385, 5.202], [7.023, 5.058, 6.418], [10.166, 4.402, 10.207], [2.601, 3.229, 5.937], [9.566, 6.19, 12.636], [8.143, 2.557, 10.719], [2.325, 1.642, 6.038], [3.718, 9.718, 11.651], [7.65, 1.052, 6.047], [3.474, 5.873, 13.181], [9.894, 7.629, 8.553], [5.837, 8.938, 12.743], [5.708, 5.776, 7.005], [1.197, 8.036, 6.277], [7.065, 5.396, 12.977], [0.794, 8.129, 7.874], [0.125, 5.529, 6.722], [5.888, 8.286, 10.108], [8.999, 10.402, 8.302], [2.305, 1.253, 7.641], [2.13, 7.269, 11.328], [0.942, 1.291, 5.295], [7.701, 0.554, 7.599], [5.988, 5.991, 8.593], [3.509, 1.893, 8.548], [7.331, 10.382, 11.242], [7.807, 7.704, 11.702], [3.057, 5.994, 11.62], [0.524, 9.231, 5.424], [6.724, 8.858, 11.39], [4.368, 9.485, 13.086], [0.517, 3.268, 12.61], [8.339, 3.732, 8.37], [0.566, 1.722, 12.054], [3.242, 3.494, 8.557], [4.696, 9.592, 7.114], [5.389, 7.23, 6.344], [7.774, 2.646, 5.995], [4.857, 0.524, 6.412], [4.173, 8.086, 7.021], [7.874, 5.242, 10.586], [3.883, 7.493, 8.515], [3.593, 0.827, 5.429], [8.615, 3.942, 9.952], [3.57, 8.531, 14.09], [8.092, 6.109, 11.938], [1.544, 5.079, 7.382], [6.196, 0.616, 5.514], [9.637, 0.975, 12.216], [6.454, 10.153, 15.581], [10.258, 7.543, 10.119], [0.556, 6.672, 5.656], [9.312, 0.447, 9.747], [1.878, 0.828, 12.343], [10.387, 0.167, 5.782], [2.803, 8.039, 6.161], [2.924, 4.26, 7.152], [8.519, 0.989, 11.027], [10.269, 0.291, 7.392], [5.148, 2.356, 23.34], [8.605, 0.664, 23.881], [6.215, 4.085, 24.831], [2.158, 2.478, 17.107], [1.94, 5.832, 25.808], [5.164, 5.812, 23.343], [0.612, 0.455, 22.702], [1.81, 6.143, 21.846], [6.259, 2.043, 20.519], [0.53, 8.605, 19.128], [8.051, 9.285, 22.326], [8.629, 7.455, 23.872], [9.625, 0.583, 25.586], [10.2, 2.463, 21.658], [2.234, 9.399, 20.081], [6.213, 0.585, 24.838], [8.411, 2.333, 25.932], [3.269, 7.583, 25.769], [7.103, 5.838, 24.213], [3.647, 0.196, 17.898], [6.557, 2.441, 18.559], [1.94, 9.329, 25.811], [4.183, 7.589, 23.903], [7.103, 2.334, 24.213], [1.735, 2.111, 22.031], [8.409, 5.827, 25.928], [7.782, 5.987, 22.1], [1.457, 4.935, 18.027], [1.75, 7.838, 17.831], [10.377, 5.421, 22.104], [9.627, 4.083, 25.573], [0.432, 7.081, 20.33], [3.134, 3.869, 19.85], [3.265, 0.581, 25.759], [0.188, 2.325, 24.87], [3.184, 7.728, 22.053], [7.103, 9.335, 24.216], [8.562, 4.016, 23.789], [2.689, 5.835, 23.894], [8.408, 9.329, 25.939], [0.187, 5.831, 24.872], [0.187, 9.329, 24.881], [6.212, 7.585, 24.84], [0.9, 4.078, 26.646], [4.154, 4.098, 23.927], [4.2, 0.568, 23.908], [4.164, 9.592, 19.5], [9.039, 4.049, 21.786], [5.882, 3.852, 17.413], [7.251, 4.141, 20.662], [9.625, 7.583, 25.582], [9.371, 7.578, 21.91], [3.267, 4.085, 25.758], [4.488, 7.873, 18.665], [3.112, 0.554, 22.104], [2.741, 9.348, 23.991], [0.772, 0.205, 18.095], [2.762, 5.858, 20.009], [3.181, 6.536, 18.02], [5.195, 9.335, 23.355], [0.9, 0.583, 26.655], [9.213, 0.508, 21.932], [9.595, 4.474, 19.639], [5.474, 6.426, 20.663], [9.578, 3.957, 16.91], [1.939, 2.33, 25.806], [0.899, 7.578, 26.653], [2.554, 4.108, 21.938], [1.77, 9.366, 22.123], [9.697, 6.56, 17.737], [0.682, 7.764, 22.786], [2.69, 2.392, 23.932], [7.006, 5.84, 14.668], [2.118, 0.794, 17.187], [9.846, 7.611, 13.97], [3.41, 6.313, 16.034], [9.131, 9.156, 18.268], [3.997, 6.868, 14.542], [10.182, 9.424, 20.932], [7.594, 2.078, 22.114], [2.004, 0.228, 15.599], [6.713, 4.538, 15.748], [8.076, 0.034, 18.294], [6.787, 5.39, 18.499], [6.979, 5.907, 20.199], [8.278, 0.79, 19.903], [4.758, 3.233, 20.643], [5.726, 7.009, 14.771], [4.536, 0.508, 13.777], [0.17, 8.518, 12.506], [2.019, 2.271, 20.06], [8.538, 6.664, 14.95], [10.216, 4.991, 18.081], [8.066, 7.264, 20.06], [7.128, 1.742, 13.998], [4.148, 4.473, 18.092], [5.268, 2.178, 16.045], [9.244, 9.083, 14.5], [8.457, 1.044, 17.005], [2.216, 4.696, 11.116], [1.447, 9.625, 10.418], [0.703, 7.226, 14.852], [6.497, 9.946, 18.166], [5.883, 1.055, 14.868], [5.41, 0.269, 20.45]]}, "run_times": ["melt and quench of 2 cells with the learned potential PET-MAD, 64 runs (177 atoms): 2,318 to 9,558 s each on 4 vCPUs (AMD EPYC, Intel Xeon).", "r²SCAN relaxation, 124 runs (177 atoms): 171 to 2,116 s each on 16 vCPUs (AMD EPYC, Intel Xeon).", "HSE06 single point, 3 runs (177 atoms): 938 to 993 s each on 16 vCPUs (AMD EPYC)."]}